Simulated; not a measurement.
{"title": "Selective deposition: HfCl₄ [hafnium tetrachloride] on a layer of the inhibitor hexyne [3-hexyne] on bare W(110)", "layer": {"each_molecule_binds_by": "hexyne → C₆H₉* + ½ H₂", "molecules_in_the_full_cell": 5, "molecules_per_nm2": 3.4, "note": "The layer is taken as given here, whether or not it would form and last at a process's temperature."}, "notation": "A star marks what is bound to the surface, and an inhibitor's group is written as its formula in square brackets.", "series": [{"series": "Selective deposition: HfCl₄ [hafnium tetrachloride] on a layer of hexyne [3-hexyne] on each surface", "what_changes": "the surface"}, {"series": "Selective deposition: each precursor on a layer of hexyne [3-hexyne] on bare W(110)", "what_changes": "the precursor"}, {"series": "Selective deposition: HfCl₄ [hafnium tetrachloride] on a layer of each inhibitor on bare W(110)", "what_changes": "the inhibitor"}], "method": {"slab": "The slab was cut from the bulk crystal, with 4 atomic layers. The lowest 2 are held at the bulk's places. Its pattern was then repeated in a wider cell. Learned potentials proposed the layer's packing. For this record DFT relaxed all but the 42 held atoms of the slab's 159 (W₈₄C₃₀H₄₅), in a periodic cell of 12.94 by 12.94 Å at 118° (1.48 nm²) that is 30 Å high. Those atoms and that height are the full layer's.", "dft": "Plane-wave PAW DFT, with a cutoff of 510 eV (around which the plane waves fade out), a 2×2 mesh of k-points shifted from Γ by 0.5 and 0.5 of a step, Gaussian smearing of 0.2 eV and a dipole correction. Each gas is one molecule in a box, at the same cutoff. Structures were converged on r²SCAN+rVV10's own forces, to 0.05 eV/Å, or at worst 0.1, unless a doubt says otherwise, by our optimiser, in which a learned potential only chooses the next point. Each energy is then a single point with a search for lower electronic states, magnetic ones included. The values in optB88-vdW and rev-vdW-DF2 are such single points on r²SCAN+rVV10's structures, and not those methods' own minima or saddles.", "search": "The structures were proposed by the potential PET-MAD (PET-MAD-S 1.6, learned from r²SCAN without spin), with D3(BJ) added. For binding, the whole precursor was dropped on the layer from up to 32 starts, and the lowest were briefly annealed with the layer. A reaction's own start counts as bound too, unless the potential's way in to it has a hump that would hinder it. A lower start behind such a hump is noted, or listed as a reaction if it binds by over 1.8 eV. Each search's energies count from the lowest, in DFT, of a few forms of the layer alone, among them any lower one that it had itself made. These reactions were searched, unless a note says otherwise: the sort that is fastest on the clean face and up to two others, at the roomiest places that the layer leaves, and the likeliest of a few sorts of attack on the inhibitor. For each, the precursor was lowered into the layer from up to 32 starts, held with its bonds half made, and annealed. The lowest structures were climbed to saddles, or scanned along those bonds. Where the top was low, the precursor was also drawn back out by stages, to look for a higher point on its way in. DFT then converged the best path's top and its products, but didn't follow the path between them. A saddle has a negative curvature in DFT along the reacting bonds, and may have soft unstable motions besides. Where none was reached, the top is a structure that springs held, without the springs' energy, which can lie above or below the true saddle. Where the way in has a top too, the values are for the one whose free energy at 500 K is estimated to be higher, and each rate takes whichever is higher by its own method and temperature. A second learned potential also annealed some of the best structures, and its structure is used where DFT found that clearly lower. A lower pose or path, or another reaction altogether, may exist.", "warnings": "The optimiser's points go through the program's interface for dynamics, which can warn of a trajectory's energy whenever the search jumps to an unrelated structure. A real change of electronic state at a given structure shows against its single point, and is then listed as a doubt.", "states": "All of these are r²SCAN+rVV10's, unless a key names another method. An atom's number is its place in the cell, and a bonded neighbour is any atom within about 1.3 times the sum of the covalent radii, which at a saddle can be a mere contact. Energies count from the surface before the step, with any arriving gas far away. The dipole is the whole cell's, and is positive where its positive end is on top. The room above a site is the mean distance to the inhibitors' nearest heavy atom from points 1.5, 3 and 4.5 Å above it, each counted up to 6 Å. Positions are those of the precursor and the atoms that hold it, with the vacuum along +z.", "rates": "Rates are by transition-state theory, from each named method's energies on r²SCAN+rVV10's structures, with a value for each temperature. The spread is the range of the methods' logarithms. rev-vdW-DF2 and optB88-vdW are close kin, so their agreement shows little. Gases are ideal, with their translation, rigid rotation, symmetry number and spin. Vibrations from the clean face are r²SCAN+rVV10's harmonic ones for the same sort of state without the inhibitor, so they leave out any entropy that crowding takes. Estimated vibrations come from a rule of ours, which turns a gas's rigid motions into soft vibrations and is fitted to calculated ones, so their prefactors are only typical ones. On 919 calculated states, most of them outside that fit, it misses the free energy's thermal part by 12% on average (about 13-fold in a rate at 280 °C), and by far more with bulky ligands, so it's shifted to match a like calculated state where there is one. Every site is taken to cover 0.2 nm², to match the calculated one, to ignore its neighbours and to trap each molecule that strikes it while it's empty. Desorption follows from that by detailed balance. “At once” marks a constant over kT/h, about 10¹³ s⁻¹, where this theory fails and no spread is given. A reaction's rate is how fast an unreacted site is converted for good, if that were its only reaction. A product can fall back until its by-product leaves, or until a further step uses it up, which is assumed to take a second. Only the time that a site spends unreacted is counted, so a rate can exceed that step's. The rate includes the wait for a molecule, so it can't exceed the collisions, and methods that all reach that limit may still differ on the barrier. Tunnelling, other conformers and a weakly bound molecule's free gliding are left out, so the spread isn't the whole error. These are single steps on an ideal face, and not rates of growth."}, "known_errors": ["This method's transition states missed our check against measurements: r²SCAN+rVV10 put 18 of 19, mostly of small molecules on silicon and metals, lower against the gas than experiments do, and was off by 0.38 eV on average (76% of their mean size, or 3.7 decades in a rate at 250 °C), and rev-vdW-DF2 by 0.30 eV (59%). A second check judged r²SCAN+rVV10's mean errors by pass marks that we fixed beforehand. Its measurements are mostly of small molecules, and its desorptions mostly of weakly bound ones, near 200 K. The 55 free-energy barriers to desorption from metals were 22% off, mostly too high, which passes, but is no better than guessing one value for all (rev-vdW-DF2 was 30% off, mostly too low, and misses). Without Au and Ag r²SCAN+rVV10's error is 32%, which would miss. The 31 on bare oxides and graphite were 18% off, which passes (rev-vdW-DF2 was 29% off, and misses). The 20 prefactors of desorption were 1.5 decades off, mostly too high, which only just passes, but is no better than guessing one value for all. The 16 free-energy barriers to a first reaction on metals were 26% off, mostly too low, which misses (rev-vdW-DF2 was 26% off, mostly too low, and misses). The 14 free-energy barriers to a layer's decomposition on metals were 51% off, mostly too high, which misses, and is no better than guessing one value for all (rev-vdW-DF2 was 50% off, and misses). The worst was four times too high, in a perfect layer that left its fragments no free site, and 3 more layers gave no value. The 10 chances that a precursor reacts at a collision were 4.2 decades off, too high in 8, which misses, and is no better than guessing one value for all (rev-vdW-DF2 was 4.0 decades off, too high in 8, and misses). About half of those references are our estimates from the dose that saturates a face, whereas the calculation is for its best site. The 12 chances that H₂ or CH₄ reacts at a collision with a metal were 1.6 decades off, too high in 12, which passes (rev-vdW-DF2 was 1.0 decades off, too high in 10, and passes). The 43 full layers' densities were 27% off, which misses. On metals the outcome was right for 42 of 43 molecules that react on heating, and 18 of 27 that leave whole, which misses. Another 5 of its slowest cases hadn't ended. No rate was checked for a precursor of Mo, Ru or Hf, on a native oxide, or for any precursor on a layer.", "The layer is one packing in a small periodic cell, on an ideal slab, and a missing molecule repeats in every cell. A real layer has a range of gaps, and boundaries and dirt, and can spread aside to make room. A co-reactant can also change it, as by hydrolysing a silane's remaining ligands. So these numbers don't say whether a real film grows. No barrier in a layer has been checked against a measurement.", "Forty cases on layers were searched again, from another seed and with twice the effort. In r²SCAN+rVV10, 76 bound states moved by 0.06 eV on average (5% of the binding), and three were lower by 0.2 to 0.9 eV. 126 reactions' tops moved by 0.15 eV (13% of their mean distance from the gas's level): 12 were lower by 0.2 to 1.3 eV, and 14 higher by 0.2 to 1.0. So the fastest rate at 250 °C moved over a hundredfold on 17 of 75 faces. Both searches share their potentials and their rules for sites, and can miss the same path.", "Outside the rates, energies are electronic ones, extrapolated to no smearing, with no zero-point, thermal or entropy terms and no spin–orbit coupling. They hold for this slab and coverage, and the slab's size wasn't varied for this case.", "These are calculated steps on ideal slabs, and no forecast of whether or where a film grows, even where the methods agree. A rule that we built on such steps called 22 of 50 published cases of selective deposition rightly (44%), where always saying “no selectivity” gets 25."], "on_the_full_layer": {"the_layer_alone": {"room_above_the_roomiest_site_Å": 2.6, "work_function_eV": 3.53, "dipole_e_Å": 1.24}, "binding": {"value": {"quantity": "adsorption energy of the whole precursor, which is negative where it binds", "eV": {"r²SCAN+rVV10": -0.48, "optB88-vdW": -0.58, "rev-vdW-DF2": -0.4}, "agreement": "The slab's 3 methods with dispersion agree on the sign, and span 0.18 eV, or 37% of r²SCAN+rVV10's value."}, "held_by": "no bond or hydrogen bond, going by distances", "shortest_distances_Å": {"its Hf to an inhibitor's H": 2.9}, "height_of_its_Hf_above_the_undisturbed_layer's_highest_heavy_atom_Å": 2.7, "bader_charge_of_the_bound_molecule_e": -0.01}, "reactions": [{"sort": "scission of its Hf–Cl bond", "equation": "HfCl₄ → HfCl₃* + Cl*", "outcome": "DFT converged a saddle, which in the learned potential leads from the whole precursor to the products. The top of the way in is no saddle, but a structure with the precursor's bonds to the surface held as at the start of the learned potential's path, which was the highest point on its way in.", "values": [{"quantity": "energy of the saddle, from the layer and the gas apart", "eV": {"r²SCAN+rVV10": 1.02, "optB88-vdW": 1.1, "rev-vdW-DF2": 1.22}, "agreement": "The slab's 3 methods with dispersion agree on the sign, and span 0.20 eV, or 20% of r²SCAN+rVV10's value."}, {"quantity": "barrier, from the bound precursor to the saddle", "eV": {"r²SCAN+rVV10": 1.5, "optB88-vdW": 1.68, "rev-vdW-DF2": 1.62}, "agreement": "The slab's 3 methods with dispersion span 0.18 eV, or 12% of r²SCAN+rVV10's value."}, {"quantity": "that top less the same reaction's on the clean face, each from its own reactants apart, in its own cell and at its own best site, which needn't be the same one", "eV": {"r²SCAN+rVV10": 4.04, "optB88-vdW": 3.55, "rev-vdW-DF2": 3.84}, "agreement": "The slab's 3 methods with dispersion agree on the sign, and span 0.49 eV, or 12% of r²SCAN+rVV10's value."}, {"quantity": "reaction energy with all the products on the surface, from the layer and the gas apart", "eV": {"r²SCAN+rVV10": 0.69, "optB88-vdW": 0.82, "rev-vdW-DF2": 0.89}, "agreement": "The slab's 3 methods with dispersion agree on the sign, and span 0.20 eV, or 29% of r²SCAN+rVV10's value."}], "states": [{"state": "the top of the way in", "energy_eV": 0.97, "height_of_its_Hf_above_the_undisturbed_layer's_highest_heavy_atom_Å": 0.8}, {"state": "the reaction's top", "energy_eV": 1.02, "lengths_Å": {"Hf160–Cl164": 3.2, "Cl164–W69": 2.49}, "height_of_its_Hf_above_the_undisturbed_layer's_highest_heavy_atom_Å": 0.7, "bonded_neighbours_Å": {"W69": "C102 2.30, C103 2.35, Cl164 2.49, 10 W at 2.72 to 3.23", "Hf160": "C101 2.22, C100 2.58, Cl162 2.32, Cl163 2.34, Cl161 2.36", "Cl164": "W69 2.49, W70 2.92"}, "bader_charges_e": {"W69": 0.47, "Hf160": 2.33, "Cl164": -0.66}, "work_function_eV": 4.19, "dipole_e_Å": 0.71}, {"state": "the products on the surface", "energy_eV": 0.69, "lengths_Å": {"Hf160–Cl164": 4.56, "Cl164–W69": 2.48}, "height_of_its_Hf_above_the_undisturbed_layer's_highest_heavy_atom_Å": 1.0, "bonded_neighbours_Å": {"W69": "C102 2.32, C103 2.32, Cl164 2.48, 10 W at 2.69 to 3.19", "Hf160": "C101 2.22, C100 2.47, Cl162 2.32, Cl163 2.33, Cl161 2.35", "Cl164": "W70 2.45, W69 2.48, W65 2.62"}, "bader_charges_e": {"W69": 0.43, "Hf160": 2.33, "Cl164": -0.63}, "work_function_eV": 3.92, "dipole_e_Å": 0.93}], "positions_Å": {"the reaction's top": "W69 4.77 4.93 12.79; W70 4.65 7.66 12.78; C100 3.90 2.57 15.73; C101 5.36 3.02 15.62; Hf160 4.97 4.09 17.53; Cl161 2.96 3.75 18.72; Cl162 6.35 2.72 18.79; Cl163 5.66 6.20 18.27; Cl164 4.10 5.85 15.00"}}], "not_searched": ["No attack on the inhibitor was searched, since none of the usual sorts suits it and this precursor."], "rates": {"celsius": [150, 250, 350], "gas_pressure_Pa": 10, "log10_collisions_with_a_site_per_second": [4.2, 4.1, 4.1], "the_whole_molecule": {"vibrations": "estimated", "entropy_of_adsorption_J_per_mol_K_at_250_C_and_1_bar": -164, "desorption": {"log10_prefactor_per_second_at_250_C": 16.5, "arrhenius_activation_energy_eV_at_250_C": {"r²SCAN+rVV10": 0.37, "optB88-vdW": 0.47}, "log10_rate_constant_per_second": {"r²SCAN+rVV10": [12.0, 12.9, "at once"], "rev-vdW-DF2": ["at once", "at once", "at once"], "optB88-vdW": [10.9, 12.0, 12.7]}}, "log10_share_of_sites_taken_if_it_did_not_react": {"r²SCAN+rVV10": [-7.9, -8.8, -9.4], "rev-vdW-DF2": [-8.9, -9.6, -10.1], "optB88-vdW": [-6.7, -7.9, -8.6], "spread": [2.2, 1.7, 1.5]}}, "reactions": [{"equation": "HfCl₄ → HfCl₃* + Cl*", "note": "By r²SCAN+rVV10 at 150 °C its product mostly falls back, so its rate rests on the assumed further step, and would be higher if that is quicker.", "vibrations": "from the clean face and estimated", "over_its_transition_state_from_the_bound_molecule": {"log10_prefactor_per_second_at_250_C": 11.3, "arrhenius_activation_energy_eV_at_250_C": {"r²SCAN+rVV10": 1.49, "rev-vdW-DF2": 1.62, "optB88-vdW": 1.67}, "log10_rate_constant_per_second": {"r²SCAN+rVV10": [-6.5, -3.1, -0.8], "rev-vdW-DF2": [-8.0, -4.3, -1.8], "optB88-vdW": [-8.7, -4.9, -2.3], "spread": [2.2, 1.8, 1.5]}}, "log10_reverse_rate_constant_per_second": {"r²SCAN+rVV10": [8.7, 9.4, 9.9], "rev-vdW-DF2": [8.6, 9.4, 9.9], "optB88-vdW": [9.2, 9.8, 10.3], "spread": [0.6, 0.4, 0.4]}, "log10_rate_of_first_reaching_its_product_per_site_per_second": {"r²SCAN+rVV10": [-14.4, -11.9, -10.2], "rev-vdW-DF2": [-16.9, -13.9, -11.9], "optB88-vdW": [-15.4, -12.7, -10.9], "spread": [2.5, 2.0, 1.7]}, "log10_rate_per_site_per_second": {"r²SCAN+rVV10": [-23.1, -21.3, -20.1], "rev-vdW-DF2": [-25.5, -23.3, -21.8], "optB88-vdW": [-24.6, -22.6, -21.2], "spread": [2.4, 2.0, 1.7]}}]}}, "on_the_layer_with_one_molecule_missing": {"the_layer_alone": {"room_above_the_roomiest_site_Å": 3.5, "work_function_eV": 3.66, "dipole_e_Å": 1.14}, "binding": {"value": {"quantity": "adsorption energy of the whole precursor, which is negative where it binds", "eV": {"r²SCAN+rVV10": -0.62, "optB88-vdW": -0.73, "rev-vdW-DF2": -0.53}, "agreement": "The slab's 3 methods with dispersion agree on the sign, and span 0.20 eV, or 32% of r²SCAN+rVV10's value."}, "held_by": "no bond or hydrogen bond, going by distances", "shortest_distances_Å": {"its Cl to the face's W": 3.36}, "height_of_its_Hf_above_the_undisturbed_layer's_highest_heavy_atom_Å": 1.2, "bader_charge_of_the_bound_molecule_e": -0.06}, "reactions": [{"sort": "scission of its Hf–Cl bond", "equation": "HfCl₄ → HfCl₃* + Cl*"}], "not_searched": ["No attack on the inhibitor was searched, since none of the usual sorts suits it and this precursor."], "rates": {"celsius": [150, 250, 350], "gas_pressure_Pa": 10, "log10_collisions_with_a_site_per_second": [4.2, 4.1, 4.1], "the_whole_molecule": {"vibrations": "estimated", "entropy_of_adsorption_J_per_mol_K_at_250_C_and_1_bar": -164, "desorption": {"log10_prefactor_per_second_at_250_C": 16.5, "arrhenius_activation_energy_eV_at_250_C": {"r²SCAN+rVV10": 0.51, "rev-vdW-DF2": 0.41, "optB88-vdW": 0.62}, "log10_rate_constant_per_second": {"r²SCAN+rVV10": [10.4, 11.6, 12.4], "rev-vdW-DF2": [11.5, 12.5, "at once"], "optB88-vdW": [9.1, 10.5, 11.4], "spread": [2.4, 2.0, null]}}, "log10_share_of_sites_taken_if_it_did_not_react": {"r²SCAN+rVV10": [-6.3, -7.5, -8.3], "rev-vdW-DF2": [-7.4, -8.4, -9.1], "optB88-vdW": [-4.9, -6.4, -7.4], "spread": [2.5, 2.0, 1.7]}}, "reactions": [{"equation": "HfCl₄ → HfCl₃* + Cl*"}]}}, "run_times": ["annealing of the layer with the learned potential PET-MAD and D3(BJ), 2 runs (144 to 159 atoms): 554 to 580 s each on 16 vCPUs (AMD EPYC).", "search for the precursor's poses on the layer with the learned potential PET-MAD and D3(BJ), 2 runs (149 to 164 atoms): 403 to 413 s each on 16 vCPUs (AMD EPYC, Intel Xeon).", "search for the precursor's reaction in the layer with the learned potential PET-MAD and D3(BJ), 2 runs (149 to 164 atoms): 1,616 to 2,951 s each on 16 vCPUs (AMD EPYC).", "r²SCAN+rVV10 relaxation of a molecule in the DFT code, with the learned potential PET-MAD choosing the steps (5 atoms): 25 s on 8 vCPUs (AMD EPYC).", "r²SCAN+rVV10 single point of a molecule in the DFT code, with a search for lower electronic states (5 atoms): 30 s on 8 vCPUs (AMD EPYC).", "r²SCAN+rVV10 relaxation, with the learned potential PET-MAD choosing the steps, 10 runs (144 to 164 atoms): 75 to 730 s each on 16 vCPUs (AMD EPYC, Intel Xeon).", "anneals by molecular dynamics, and relaxations with a learned potential, and not DFT, 5 runs (149 to 164 atoms): 132 to 189 s each on one shared H100.", "r²SCAN+rVV10 single point, with a search for lower electronic states, 11 runs (144 to 164 atoms): 943 to 3,288 s each on 16 vCPUs (AMD EPYC, Intel Xeon).", "r²SCAN+rVV10 search for a saddle in the DFT code, with the learned potential PET-MAD choosing the steps, 2 runs (149 to 164 atoms): 524 to 1,288 s each on 16 vCPUs (AMD EPYC).", "r²SCAN+rVV10 held relaxation, with the learned potential PET-MAD choosing the steps, 2 runs (149 to 164 atoms): 220 to 226 s each on 16 vCPUs (AMD EPYC).", "rev-vdW-DF2 single point, with a search for lower electronic states, 11 runs (144 to 164 atoms): 470 to 1,078 s each on 16 vCPUs (AMD EPYC, Intel Xeon).", "optB88-vdW single point, with a search for lower electronic states, 11 runs (144 to 164 atoms): 429 to 987 s each on 16 vCPUs (AMD EPYC, Intel Xeon).", "rev-vdW-DF2 single point of a molecule in the DFT code, with a search for lower electronic states (5 atoms): 24 s on 8 vCPUs (AMD EPYC).", "optB88-vdW single point of a molecule in the DFT code, with a search for lower electronic states (5 atoms): 24 s on 8 vCPUs (AMD EPYC)."]}